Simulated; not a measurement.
{"material": "amorphous SiO₂/largely crystalline HfO₂ with an oxide layer of 75% Pm and 25% Eu", "family": "dipole layers between amorphous silica and largely crystalline hafnia", "design": {"dopant": "Eu", "codopant": "Pm", "share": 75}, "added_cations_1e14_per_cm2": {"Eu": 1.81, "Pm": 5.44}, "method": "Learned potentials made this structure. NEP89 quenched the two films, and PET-MAD relaxed them, and then, with every mass set to 25 u, melted the middle of the stack at 5000 K, held it at 3200 K for 4.5 ps, cooled it to 1400 K in 9 ps and then to 100 K, and relaxed it. r²SCAN in VASP at 420 eV (PAW, Γ point, dipole correction) then relaxed it for up to 12 steps, towards 0.12 eV/Å. Atoms tagged 0 stayed where the potentials put them, and those tagged 2 moved as one body. A threshold shift is the vacuum step of a blank, which is the same stack with a layer of HfO₂, less this stack's. The learned potential is poor for open 4f shells, so it melted Y in place of Eu, and only the DFT relaxation tells the two apart. There Eu is trivalent, with its 4f electrons held in the core, so their levels are left out of the gap. The learned potential is poor for open 4f shells, so it melted La in place of Pm, and only the DFT relaxation tells the two apart. There Pm is trivalent, with its 4f electrons held in the core, so their levels are left out of the gap. Our DFT code has no PAW file of Eu, Gd or Yb with 4f in the core, so VASP calculated these cells. The undoped ones are our DFT code's.", "check_against_measurements": "This method missed its check: for six elements, differences between mean shifts were 0.32 V off, where 0.25 was allowed and predicting no change gives 0.44. That supports a large change's direction, and not its size. The other quantities are unchecked. No measured shift was compared for Eu. No measured shift was compared for Pm.", "limits": "There is no silicon channel, gate metal or fixed charge, and the layer was put at the interface by hand. The potentials have no explicit long-range electrostatics. PET-MAD's energies favour large dipoles more than r²SCAN's do, so it probably exaggerates differences between layers. The slab's free faces can set its gap. The melt's height is fixed by an assumed volume for each oxide, which the added thickness mostly repeats.", "note": "This is one small glass. Its step scatters from glass to glass by 0.6 to 1.2 V, depending on the layer, so only the mean of many is a prediction. A state's shares are of its weight inside VASP's PAW spheres, and another division would give other shares.", "caution": "Some of these results are doubtful; see the notes after them.", "zero_of_the_shifts": "The blank only adds HfO₂ to HfO₂, which should shift nothing, yet its vacuum step lies 0.26 ± 0.05 V from that of the stack with no layer, for an unknown cause. So the zero of these shifts is unsure by about that much, and those from the blank were mostly more negative than the measured ones.", "threshold_shift_of_all_cells_V": {"mean": -0.5, "standard_error": 0.063, "cells": 128, "mean_from_the_stack_with_no_layer": -0.236}, "r2SCAN": {"vacuum_step_hafnia_less_silica_eV": -0.578, "slab_gap_eV": 3.77, "highest_filled_state_shares": {"Si": 0.01, "O": 0.88, "Hf": 0.03, "Pm": 0.09, "Eu": 0.0}, "lowest_empty_state_shares": {"Si": 0.03, "O": 0.2, "Hf": 0.13, "Pm": 0.59, "Eu": 0.05}, "threshold_shift_V": -1.206, "largest_force_left_eV_per_angstrom": 0.185, "dopants": {"Eu": {"effective_coordination_number": 4.7, "oxygen_bond_angstrom": 2.275, "share_of_its_oxygens_on_Si": 0.64, "share_of_its_oxygens_on_Hf": 0.36}, "Pm": {"effective_coordination_number": 5.12, "oxygen_bond_angstrom": 2.345, "share_of_its_oxygens_on_Si": 0.35, "share_of_its_oxygens_on_Hf": 0.62}}, "Si_O_Si_bridges": 43, "oxygens_on_one_Si": 10, "O_O_bonds": 0}, "structure_from_the_learned_potentials": {"cell_angstrom": [10.5, 10.5, 30.0], "elements": "Si Si Si O O Si O Si O O O O O Si O Si O Si O O O Si O O Si O O O O O Si Si Si O Si Si O Si O O O O Si O Si O O O O O Si Si O O O Si Si O O O Si O O Si O O O O O O O O O O Hf O Hf Hf Hf O O Hf O O O O O O Hf Hf O Hf Hf O O Hf Hf O O Hf Hf Hf O O O Hf O Hf O Hf Hf O O O O O Hf O O Hf O O O O O O O O O O Hf O O O O O Hf O O Hf O O O Hf O O Pm O Eu Pm O O O O O O Eu Pm Pm O Pm O O Pm", "tags": "01111111100001010101110111110010001100111110011111000000000100001001011121112222112112211221212212122121211122121112112211112121121122212122222111111111111111111111", "positions_angstrom": [[6.223, 4.49, 6.828], [4.758, 4.993, 11.086], [6.738, 3.387, 9.816], [2.624, 10.484, 12.79], [9.53, 2.763, 13.178], [10.453, 2.978, 11.913], [1.14, 4.898, 9.509], [7.654, 8.894, 15.013], [9.89, 3.208, 10.379], [4.187, 0.811, 6.177], [7.568, 8.087, 6.279], [6.368, 3.982, 8.356], [7.666, 4.291, 6.08], [4.449, 2.842, 14.456], [9.73, 7.758, 7.76], [4.015, 0.758, 12.314], [4.166, 2.169, 8.371], [6.421, 9.508, 12.195], [9.373, 4.705, 8.014], [7.216, 10.438, 11.155], [0.128, 10.426, 13.881], [0.967, 0.183, 12.571], [4.89, 8.663, 6.632], [8.162, 2.803, 16.699], [7.435, 5.528, 11.854], [5.079, 6.127, 9.958], [7.551, 6.825, 10.822], [5.649, 8.374, 11.318], [3.679, 10.112, 8.471], [10.27, 10.38, 7.488], [7.473, 0.316, 9.598], [9.988, 9.17, 8.502], [6.169, 7.696, 7.088], [6.127, 0.39, 8.653], [6.152, 7.318, 10.168], [1.559, 5.327, 11.01], [9.416, 6.224, 5.731], [9.2, 7.764, 6.225], [5.804, 5.419, 12.306], [0.887, 4.34, 12.099], [4.021, 2.207, 12.988], [9.023, 8.003, 15.14], [1.448, 8.44, 10.585], [8.571, 9.499, 9.179], [10.389, 3.931, 9.027], [3.869, 1.776, 15.653], [7.596, 1.974, 9.699], [5.241, 3.521, 10.565], [2.942, 8.443, 11.059], [7.511, 8.966, 13.292], [9.216, 4.729, 6.384], [3.746, 9.859, 6.851], [6.428, 7.874, 8.711], [5.076, 3.48, 6.222], [2.205, 9.547, 6.31], [0.645, 10.102, 6.154], [0.906, 2.618, 6.485], [0.977, 9.071, 9.122], [0.717, 1.18, 5.683], [3.168, 5.261, 11.401], [3.995, 2.358, 6.751], [5.842, 6.102, 6.79], [2.51, 2.918, 6.359], [4.596, 0.791, 9.134], [4.3, 0.836, 10.721], [0.59, 2.769, 8.105], [10.373, 3.712, 5.808], [0.516, 9.335, 11.652], [10.183, 8.895, 5.459], [8.535, 5.84, 12.945], [5.181, 10.266, 12.95], [6.353, 0.79, 18.982], [9.766, 4.668, 22.718], [5.894, 3.409, 18.576], [4.476, 4.747, 19.278], [10.109, 3.508, 18.691], [1.017, 0.534, 23.011], [6.266, 8.442, 24.108], [2.762, 3.195, 24.111], [6.266, 9.916, 22.719], [2.837, 3.585, 18.588], [9.826, 2.284, 20.337], [6.265, 1.943, 22.526], [1.072, 0.822, 20.808], [0.996, 8.547, 20.542], [4.514, 1.899, 24.484], [1.015, 1.904, 24.484], [4.443, 0.823, 20.836], [6.291, 2.257, 20.394], [9.765, 3.197, 24.111], [2.767, 9.918, 22.725], [9.712, 7.346, 20.369], [6.262, 3.194, 24.11], [9.621, 8.787, 18.822], [1.016, 7.152, 24.484], [9.768, 8.446, 24.113], [4.542, 10.036, 19.299], [2.766, 1.946, 22.525], [4.574, 8.529, 20.692], [4.515, 0.532, 23.01], [4.513, 5.78, 23.004], [8.024, 9.999, 19.386], [6.268, 7.192, 22.522], [4.57, 6.008, 20.901], [8.011, 1.899, 24.482], [0.884, 10.005, 19.145], [5.873, 6.162, 18.637], [2.724, 2.18, 20.345], [8.016, 7.149, 24.477], [1.015, 5.785, 23.008], [6.307, 7.318, 20.388], [1.011, 4.346, 24.537], [4.466, 3.318, 20.706], [2.688, 0.822, 18.693], [1.002, 9.712, 17.126], [4.514, 4.34, 24.532], [1.043, 4.896, 19.054], [2.916, 6.128, 18.891], [9.771, 1.948, 22.527], [2.766, 8.444, 24.111], [6.017, 2.809, 14.686], [1.089, 7.292, 14.054], [7.813, 10.387, 15.617], [8.001, 0.81, 20.929], [8.014, 4.341, 24.533], [7.99, 6.085, 20.763], [9.768, 9.918, 22.724], [9.972, 6.217, 18.7], [1.135, 3.378, 20.608], [6.264, 4.666, 22.719], [2.783, 7.466, 20.42], [6.35, 8.105, 15.52], [4.517, 7.147, 24.477], [2.764, 7.195, 22.524], [9.776, 7.198, 22.525], [2.913, 8.794, 18.822], [8.014, 5.78, 23.006], [1.022, 6.054, 20.819], [2.762, 4.668, 22.722], [8.015, 0.53, 23.011], [4.518, 9.589, 24.535], [8.014, 9.59, 24.536], [1.018, 9.594, 24.541], [2.68, 0.17, 16.507], [3.654, 4.211, 14.788], [6.291, 8.783, 18.812], [0.524, 7.521, 16.413], [3.025, 8.842, 15.514], [9.729, 7.648, 13.034], [6.236, 1.57, 16.603], [0.928, 6.887, 11.1], [4.59, 10.172, 17.217], [8.013, 3.268, 20.263], [1.296, 1.703, 16.045], [1.183, 5.288, 16.927], [9.698, 0.776, 18.974], [2.312, 3.556, 16.353], [8.073, 4.535, 18.214], [3.097, 7.938, 13.355], [0.867, 1.588, 11.776], [4.793, 7.803, 17.027], [7.635, 4.29, 10.817], [7.983, 8.582, 20.76], [9.583, 1.656, 15.232]]}, "structure_after_r2SCAN": {"cell_angstrom": [10.5, 10.5, 30.0], "elements": "Si Si Si O O Si O Si O O O O O Si O Si O Si O O O Si O O Si O O O O O Si Si Si O Si Si O Si O O O O Si O Si O O O O O Si Si O O O Si Si O O O Si O O Si O O O O O O O O O O Hf O Hf Hf Hf O O Hf O O O O O O Hf Hf O Hf Hf O O Hf Hf O O Hf Hf Hf O O O Hf O Hf O Hf Hf O O O O O Hf O O Hf O O O O O O O O O O Hf O O O O O Hf O O Hf O O O Hf O O Pm O Eu Pm O O O O O O Eu Pm Pm O Pm O O Pm", "tags": "01111111100001010101110111110010001100111110011111000000000100001001011121112222112112211221212212122121211122121112112211112121121122212122222111111111111111111111", "positions_angstrom": [[6.223, 4.49, 6.828], [4.795, 4.993, 11.073], [6.774, 3.398, 9.808], [2.581, 10.494, 12.789], [9.626, 2.772, 13.209], [10.494, 2.983, 11.906], [1.151, 4.894, 9.477], [7.643, 9.024, 14.941], [9.896, 3.234, 10.389], [4.187, 0.811, 6.177], [7.568, 8.087, 6.279], [6.368, 3.982, 8.356], [7.666, 4.291, 6.08], [4.535, 3.025, 14.146], [9.73, 7.758, 7.76], [3.961, 0.768, 12.271], [4.166, 2.169, 8.371], [6.412, 9.594, 12.17], [9.373, 4.705, 8.014], [7.193, 10.521, 11.122], [-0.006, 10.408, 13.759], [0.923, 0.179, 12.513], [4.89, 8.663, 6.632], [8.238, 2.938, 16.383], [7.462, 5.524, 11.864], [5.131, 6.137, 9.963], [7.59, 6.852, 10.85], [5.688, 8.415, 11.315], [3.679, 10.112, 8.471], [10.27, 10.38, 7.488], [7.489, 0.339, 9.57], [9.988, 9.17, 8.502], [6.169, 7.696, 7.088], [6.127, 0.39, 8.653], [6.189, 7.338, 10.184], [1.597, 5.328, 10.971], [9.416, 6.224, 5.731], [9.2, 7.764, 6.225], [5.835, 5.428, 12.289], [0.949, 4.335, 12.074], [3.921, 2.26, 12.824], [9.006, 8.131, 15.088], [1.482, 8.436, 10.555], [8.571, 9.499, 9.179], [10.389, 3.931, 9.027], [3.982, 2.081, 15.446], [7.643, 1.997, 9.623], [5.284, 3.513, 10.568], [2.974, 8.483, 11.031], [7.556, 9.14, 13.236], [9.216, 4.729, 6.384], [3.746, 9.859, 6.851], [6.428, 7.874, 8.711], [5.076, 3.48, 6.222], [2.205, 9.547, 6.31], [0.645, 10.102, 6.154], [0.906, 2.618, 6.485], [0.977, 9.071, 9.122], [0.717, 1.18, 5.683], [3.201, 5.265, 11.333], [3.995, 2.358, 6.751], [5.842, 6.102, 6.79], [2.51, 2.918, 6.359], [4.596, 0.791, 9.134], [4.27, 0.808, 10.694], [0.59, 2.769, 8.105], [10.373, 3.712, 5.808], [0.53, 9.342, 11.579], [10.183, 8.895, 5.459], [8.561, 5.82, 12.955], [5.154, 10.328, 12.923], [6.46, 1.027, 18.527], [9.882, 4.934, 22.19], [5.988, 3.624, 18.074], [4.588, 4.999, 18.778], [10.218, 3.738, 18.209], [1.133, 0.799, 22.483], [6.382, 8.708, 23.58], [2.878, 3.461, 23.582], [6.382, 10.182, 22.191], [2.906, 3.868, 18.135], [9.925, 2.503, 19.836], [6.382, 2.209, 21.997], [1.17, 1.077, 20.311], [1.092, 8.772, 20.026], [4.63, 2.165, 23.955], [1.132, 2.17, 23.955], [4.554, 1.105, 20.343], [6.382, 2.507, 19.9], [9.882, 3.463, 23.582], [2.883, 10.184, 22.196], [9.795, 7.598, 19.869], [6.379, 3.46, 23.582], [9.742, 9.009, 18.301], [1.132, 7.418, 23.956], [9.885, 8.712, 23.584], [4.686, 10.288, 18.861], [2.882, 2.212, 21.997], [4.691, 8.762, 20.202], [4.632, 0.798, 22.482], [4.63, 6.046, 22.476], [8.131, 10.238, 18.839], [6.385, 7.458, 21.993], [4.681, 6.254, 20.388], [8.128, 2.165, 23.953], [0.997, 10.257, 18.692], [6.031, 6.363, 18.167], [2.821, 2.459, 19.854], [8.133, 7.415, 23.949], [1.131, 6.051, 22.479], [6.431, 7.551, 19.885], [1.128, 4.612, 24.009], [4.571, 3.58, 20.195], [2.768, 1.09, 18.22], [1.112, 9.942, 16.701], [4.63, 4.606, 24.003], [1.116, 5.132, 18.579], [3.102, 6.44, 18.347], [9.888, 2.214, 21.999], [2.883, 8.71, 23.582], [6.102, 2.926, 14.272], [1.082, 7.425, 13.957], [7.812, 10.5, 15.618], [8.144, 1.048, 20.396], [8.13, 4.607, 24.005], [8.103, 6.332, 20.28], [9.884, 10.184, 22.195], [9.986, 6.422, 18.225], [1.22, 3.614, 20.125], [6.381, 4.932, 22.19], [2.898, 7.717, 19.918], [6.325, 8.197, 15.282], [4.633, 7.413, 23.949], [2.881, 7.461, 21.995], [9.893, 7.464, 21.996], [3.025, 9.091, 18.382], [8.131, 6.046, 22.478], [1.154, 6.306, 20.288], [2.879, 4.934, 22.194], [8.132, 0.796, 22.482], [4.634, 9.855, 24.007], [8.13, 9.856, 24.008], [1.134, 9.86, 24.012], [2.81, 0.384, 16.146], [3.764, 4.435, 14.356], [6.38, 9.013, 18.356], [0.475, 7.766, 16.225], [3.172, 8.972, 15.265], [9.681, 7.734, 12.94], [6.297, 1.831, 16.256], [0.972, 6.885, 11.041], [4.722, 10.424, 16.807], [8.115, 3.5, 19.768], [1.386, 1.843, 15.606], [1.267, 5.615, 16.547], [9.816, 1.01, 18.45], [2.281, 3.817, 15.854], [8.153, 4.673, 17.805], [3.076, 7.959, 13.278], [0.859, 1.572, 11.694], [4.781, 8.046, 16.766], [7.669, 4.319, 10.786], [8.107, 8.83, 20.217], [9.681, 1.616, 15.169]]}, "notes_on_the_results": {"known_limit": "Where our DFT code holds a lanthanide's 4f shell in the core, it uses pslibrary's PAW files with an added f projector. That projector was set by agreement with VASP, so a repeat in VASP isn't wholly independent. "}, "run_times": ["melt and quench of 2 cells with the learned potential PET-MAD, 64 runs (164 atoms): 1,916 to 7,999 s each on 4 vCPUs (AMD EPYC, Intel Xeon).", "r²SCAN relaxation in VASP, 128 runs (164 atoms): 861 to 7,116 s each on 16 vCPUs (AMD EPYC, Intel Xeon).", "HSE06 single point in VASP, 4 runs (164 atoms): 1,146 to 2,007 s each on 16 vCPUs (AMD EPYC)."]}